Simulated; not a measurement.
{"series": "K on Cd's site in different crystals", "what_changes": "the host, in order of its band gap", "about": "These values are gathered from the members' own records, and the series may have further members that aren't given here. A pair of members is compared in the methods that have both. The methods disagree on it if two put it in opposite orders, each by more than any stated margin, and it's otherwise too close to tell if one is within that margin. Signs are counted likewise. A percentage is null where the mean size is within the margin. Agreement between methods doesn't show that they're right.", "quantities": [{"quantity": "the donor level, at which it stops being positive, in eV below the conduction-band bottom", "methods_and_checks": ["Each member is one guest atom in a supercell at one k-point, corrected for the cell's size, and usually by a larger cell in r²SCAN, which in narrow gaps has four. With VASP its structures were searched for in PBEsol and relaxed in r²SCAN, with rVV10 where that is named. The hybrids HSE06 and DD-RSH-CAM, in our DFT code, start mainly from those and from each other's, and r²SCAN's levels are set against HSE06's band edges, so the three aren't independent. Spin–orbit coupling is left out. Where an element has several sites, members may be on different ones. A value that isn't settled is left out, and the members' own records have further doubts. On 104 measured levels r²SCAN was 14% of the gap off on average, which passed our mark. It missed on 3d metals on a site and in Ge. On 105 measured levels HSE06 was 13% of the gap off on average, which passed our mark. It missed on 3d metals on a site, on interstitials and in Ge. On 98 measured levels DD-RSH-CAM was 16% of the gap off on average, which passed our mark. It missed on 3d metals on a site, on interstitials, in Ge, on single acceptors, on interstitial hydrogen and on 3d metals. The tests of the method as it's run here weren't blind: the calculation, and our rules for which values count, were refined after results on those cases had been seen, though nothing was fitted to them. In earlier blind tests against measurement, all three passed our mark on hydrogen and missed it on single donors, and r²SCAN passed it on 3d metals and missed it on single acceptors. A level in the gap is never negative, so the tally of signs says nothing here."], "members": [{"member": "CdSe (P6_3mc)", "note": "It is (+1/−1) in DD-RSH-CAM. None is counted, though there may be one, in r²SCAN+rVV10. It isn't settled in HSE06.", "DD-RSH-CAM": 1.54}, {"member": "CdTe (F-43m)", "note": "It is (+1/−1) in HSE06 and DD-RSH-CAM. None is counted, though there may be one, in r²SCAN+rVV10.", "HSE06": 1.11, "DD-RSH-CAM": 1.32}, {"member": "CdS (F-43m)", "note": "It is (+1/−1) in HSE06 and DD-RSH-CAM. It isn't settled in r²SCAN.", "HSE06": 1.62, "DD-RSH-CAM": 1.84}, {"member": "CdS (P6_3mc)", "note": "It is (+1/−1) in DD-RSH-CAM. It isn't settled in r²SCAN+rVV10 and HSE06.", "DD-RSH-CAM": 1.98}, {"member": "Mg3CdTe4 (P-43m)", "note": "None is counted, though there may be one, in r²SCAN+rVV10.", "HSE06": 2.7, "DD-RSH-CAM": 3.04}], "agreement": {"margin": 0.05, "HSE06 against DD-RSH-CAM": {"on_each_member's_sign": {"agree": 3, "disagree": 0}, "on_each_pair's_order": {"agree": 3, "disagree": 0}, "mean_difference": -0.257, "mean_absolute_difference_as_percent_of_the_mean_size": 12.4, "mean_absolute_difference_in_changes_between_members_as_percent_of_their_mean_size": 7.6}}}, {"quantity": "the acceptor level, at which it turns negative, in eV above the valence-band top", "methods_and_checks": ["Each member is one guest atom in a supercell at one k-point, corrected for the cell's size, and usually by a larger cell in r²SCAN, which in narrow gaps has four. With VASP its structures were searched for in PBEsol and relaxed in r²SCAN, with rVV10 where that is named. The hybrids HSE06 and DD-RSH-CAM, in our DFT code, start mainly from those and from each other's, and r²SCAN's levels are set against HSE06's band edges, so the three aren't independent. Spin–orbit coupling is left out. Where an element has several sites, members may be on different ones. A value that isn't settled is left out, and the members' own records have further doubts. On 104 measured levels r²SCAN was 14% of the gap off on average, which passed our mark. It missed on 3d metals on a site and in Ge. On 105 measured levels HSE06 was 13% of the gap off on average, which passed our mark. It missed on 3d metals on a site, on interstitials and in Ge. On 98 measured levels DD-RSH-CAM was 16% of the gap off on average, which passed our mark. It missed on 3d metals on a site, on interstitials, in Ge, on single acceptors, on interstitial hydrogen and on 3d metals. The tests of the method as it's run here weren't blind: the calculation, and our rules for which values count, were refined after results on those cases had been seen, though nothing was fitted to them. In earlier blind tests against measurement, all three passed our mark on hydrogen and missed it on single donors, and r²SCAN passed it on 3d metals and missed it on single acceptors. A level in the gap is never negative, so the tally of signs says nothing here."], "members": [{"member": "CdSe (P6_3mc)", "note": "It is (+1/−1) in DD-RSH-CAM. It rests on a trapped carrier's orbital in r²SCAN+rVV10. It isn't settled in HSE06.", "r²SCAN+rVV10": 0.52, "DD-RSH-CAM": 0.56}, {"member": "CdTe (F-43m)", "note": "It is (+1/−1) in HSE06 and DD-RSH-CAM. It rests on a trapped carrier's orbital in r²SCAN+rVV10.", "r²SCAN+rVV10": 0.49, "HSE06": 0.46, "DD-RSH-CAM": 0.64}, {"member": "CdS (F-43m)", "note": "It is (+1/−1) in HSE06 and DD-RSH-CAM. It rests on a trapped carrier's orbital in r²SCAN.", "r²SCAN": 0.72, "HSE06": 0.49, "DD-RSH-CAM": 0.84}, {"member": "CdS (P6_3mc)", "note": "It is (+1/−1) in DD-RSH-CAM. It rests on a trapped carrier's orbital in r²SCAN+rVV10. It isn't settled in HSE06.", "r²SCAN+rVV10": 0.65, "DD-RSH-CAM": 0.83}, {"member": "Mg3CdTe4 (P-43m)", "note": "It rests on a trapped carrier's orbital in r²SCAN+rVV10.", "r²SCAN+rVV10": 0.9, "HSE06": 0.54, "DD-RSH-CAM": 0.82}], "agreement": {"margin": 0.05, "all methods": {"on_each_member's_sign": {"agree": 5, "disagree": 0}, "on_each_pair's_order": {"agree": 4, "disagree": 0, "too_close_to_tell": 4}}, "r²SCAN+rVV10 against DD-RSH-CAM": {"on_each_member's_sign": {"agree": 4, "disagree": 0}, "on_each_pair's_order": {"agree": 4, "disagree": 0, "too_close_to_tell": 2}, "mean_difference": -0.0725, "mean_absolute_difference_as_percent_of_the_mean_size": 15.8, "mean_absolute_difference_in_changes_between_members_as_percent_of_their_mean_size": 89.9}, "HSE06 against DD-RSH-CAM": {"on_each_member's_sign": {"agree": 3, "disagree": 0}, "on_each_pair's_order": {"agree": 1, "disagree": 0, "too_close_to_tell": 2}, "mean_difference": -0.27, "mean_absolute_difference_as_percent_of_the_mean_size": 35.2, "mean_absolute_difference_in_changes_between_members_as_percent_of_their_mean_size": 85.0}}}, {"quantity": "formation energy from the elements at 0 K, with the Fermi level in mid-gap, in eV", "methods_and_checks": ["The guest comes from its element at 0 K, and any atom that it replaces returns to its own, so no compound limits their chemical potentials. The Fermi level is in the middle of HSE06's gap, and each method has its own lowest charge there. The elements have r²SCAN's structures and magnetic orders in each method, but for weak moments and moves worth under 0.05 eV, and any change that r²SCAN found in a larger supercell is added in each. Unless it's noted otherwise, the r²SCAN and rev-vdW-DF2 values are VASP's, shifted by our DFT code's difference from it on single points in r²SCAN. The HSE06 value comes from the same code and supercells as its levels, with no dispersion forces. The rev-vdW-DF2 value comes from single points in VASP on r²SCAN's structures and spins, at each charge within 0.5 eV of the lowest in r²SCAN. HSE06's and rev-vdW-DF2's formation energies haven't been checked against measurements."], "members": [{"member": "CdSe (P6_3mc)", "r²SCAN+rVV10": 0.58, "rev-vdW-DF2": 0.6}, {"member": "CdTe (F-43m)", "r²SCAN+rVV10": 0.32, "HSE06": 0.77, "rev-vdW-DF2": 0.26}, {"member": "CdS (F-43m)", "r²SCAN": 0.9, "HSE06": 1.04, "rev-vdW-DF2": 0.76}, {"member": "CdS (P6_3mc)", "r²SCAN+rVV10": 0.71, "rev-vdW-DF2": 0.69}, {"member": "Mg3CdTe4 (P-43m)", "r²SCAN+rVV10": 0.19, "HSE06": 0.43, "rev-vdW-DF2": 0.28}], "agreement": {"margin": 0.1, "all methods": {"on_each_member's_sign": {"agree": 5, "disagree": 0}, "on_each_pair's_order": {"agree": 6, "disagree": 0, "too_close_to_tell": 2}}, "r²SCAN+rVV10 against rev-vdW-DF2": {"on_each_member's_sign": {"agree": 4, "disagree": 0}, "on_each_pair's_order": {"agree": 4, "disagree": 0, "too_close_to_tell": 2}, "mean_difference": -0.0075, "mean_absolute_difference_as_percent_of_the_mean_size": 10.4, "mean_absolute_difference_in_changes_between_members_as_percent_of_their_mean_size": 30.4}, "HSE06 against rev-vdW-DF2": {"on_each_member's_sign": {"agree": 3, "disagree": 0}, "on_each_pair's_order": {"agree": 2, "disagree": 0, "too_close_to_tell": 1}, "mean_difference": 0.313, "mean_absolute_difference_as_percent_of_the_mean_size": 72.3, "mean_absolute_difference_in_changes_between_members_as_percent_of_their_mean_size": 72.0}}}]}